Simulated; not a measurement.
{"formula": "KTl2Pa3S8", "space_group": "R3m", "property": "relaxed structure and formation energy", "method": {"name": "r²SCAN+rVV10", "program": "dft", "known_error": "On compounds of Pa to Cm in our tests, with or without rVV10, it missed over 50 measured formation enthalpies by 0.07 to 0.08 eV per atom and 147 volumes by 2.2% on average. Its competing phases and elements may have used any of our builds. Put on one zero, their energies agreed within 0.13 meV per atom in nine of ten, but about one magnetic run in fifty ended in another state."}, "notes": ["A learned potential took the relaxation's first steps, and DFT finished it. No distortion of lower symmetry was looked for, except any that an order of spins or orbitals brings, so the crystal may be unstable against one.", "The values with spin–orbit coupling rest on a further run, with no atom moved and the spins started along c. All the others leave it out. With Pa to Cm we haven't tested the coupling's effect on the formation energy against measurement, and it can differ much between functionals and between programs.", "The hull is built from a list of measured and predicted phases of these elements, in the same method. Most of those were relaxed by a learned potential and then loosely by DFT, which in a few left the potential's cell as it was.", "In our tests the cohesive energies of Th to Cm missed by up to 1 eV per atom.", "Without spin–orbit coupling, which lowers free atoms of Tl, Pb, Bi and Po, the cohesive energy is too high.", "The states at the Fermi level are averaged over about 0.1 eV.", "A label such as Tl1 counts that element's sites, in the structure's order.", "The formation energy is relative to bcc K, hcp Tl, tetragonal Pa and orthorhombic S₈.", "Our list of phases has no other structure of this formula, so none was compared.", "Few compounds of Pa have been made, so a missing competing phase is likelier than usual.", "A partly filled 5f shell has several states in r²SCAN, and a calculation can end in one that is up to 0.1 eV per atom above the lowest, with another gap and another ranking of the magnetic orders.", "The moments on protactinium are the spins alone, without the orbital moment, which opposes the spin and is usually as large or larger. The real moments on protactinium, and their order, may be quite different, or they may vanish.", "Protactinium has no stable isotope, so this crystal is radioactive.", "r²SCAN+rVV10 can give a metal moments that are too large, or that the real one lacks, and can choose the wrong order."], "caution": "Some of these results are doubtful; see the notes after them.", "structure": {"cell": {"a": 8.152, "c": 22.858}, "sites": [["K", "3a", 0, 0, 0], ["Tl", "3a", 0, 0, 0.2617], ["Tl", "3a", 0, 0, 0.6369], ["Pa", "9b", 0.1668, 0.8332, 0.4679], ["S", "3a", 0, 0, 0.4064], ["S", "3a", 0, 0, 0.8644], ["S", "9b", 0.1517, 0.8483, 0.7385], ["S", "9b", 0.1807, 0.8193, 0.1979]], "relaxed_in": "r²SCAN+rVV10", "before_relaxation": {"source": "a calculated one from the Alexandria database", "space_group": "R3m", "cell": {"a": 8.219, "c": 23.127}, "sites": [["K", "3a", 0, 0, 0], ["Tl", "3a", 0, 0, 0.2581], ["Tl", "3a", 0, 0, 0.6359], ["Pa", "9b", 0.1667, 0.8333, 0.4663], ["S", "3a", 0, 0, 0.406], ["S", "3a", 0, 0, 0.8617], ["S", "9b", 0.1501, 0.8499, 0.738], ["S", "9b", 0.1822, 0.8178, 0.1952]]}}, "values": {"formation_energy_eV_per_atom": -1.481, "energy_above_hull_meV_per_atom": 118, "cohesive_energy_eV_per_atom": 5.11, "band_gap_eV": 0.0, "states_at_fermi_level_per_eV_per_atom": 0.24, "unenhanced_sommerfeld_coefficient_mJ_per_K2_per_mol_of_atoms": 0.56, "density_g_per_cm3": 5.29, "volume_Å3_per_atom": 31.33, "magnetic_order": "ferromagnetic", "kind_of_order_is_decided_in_this_method": false, "net_moment_μB_per_formula_unit": 2.0, "formation_energy_with_spin_orbit_eV_per_atom": -1.468, "band_gap_with_spin_orbit_eV": 0.0, "states_at_fermi_level_with_spin_orbit_per_eV_per_atom": 0.35, "dimensions_of_bonding": 3, "is_polar": true, "nearest_neighbours_Å": {"Pa–S": 2.67, "Tl–S": 2.94, "K–S": 3.05}, "neighbours": {"K": "4 S (3 at 3.05 and 1 at 3.10 Å) [KS₄, with angles of 94 and 123°]", "Tl1": "4 S (3 at 2.94 and 1 at 3.31 Å) [TlS₄, with angles of 98 and 120°]", "Tl2": "6 S (3 at 3.16 and 3 at 3.24 Å)", "Pa": "6 S at 2.67 to 2.76 Å [PaS₆ octahedron, angles 82 to 98°]", "S1": "3 Pa at 2.74 Å and 1 Tl at 3.31 Å", "S2": "3 Pa at 2.76 Å and 1 K at 3.10 Å", "S3": "2 Pa at 2.67 Å (99° apart), 1 K at 3.05 Å and 1 Tl at 3.16 Å", "S4": "2 Pa at 2.69 Å and 2 Tl at 2.94 and 3.24 Å"}, "lowest_mixture_of_other_formulas": [{"formula": "KPa2S5", "space_group": "P2_1/c", "share_of_atoms": 0.571, "formation_energy_eV_per_atom": -1.89, "structure_is_by_analogy": true}, {"formula": "Tl4PaS4", "space_group": "C2/m", "share_of_atoms": 0.321, "formation_energy_eV_per_atom": -0.97, "structure_is_by_analogy": true}, {"formula": "PaS2", "space_group": "P-62m", "share_of_atoms": 0.107, "formation_energy_eV_per_atom": -1.935, "structure_is_by_analogy": true}], "energy_above_that_mixture_meV_per_atom": 118}, "notes_on_the_results": {"notes": ["Through its 4 S, Tl1 shares corners with 3 Tl (Tl–S–Tl 102°) and 9 Pa. Through its 6 S, Tl2 shares edges with 6 Pa, and corners with 3 Tl (Tl–S–Tl 102°). Through its 6 S, Pa shares edges with 2 Tl and 4 Pa, and corners with 3 Tl. That count leaves out K.", "The magnetic order is undecided, since an order that lay near or below parallel spins in rougher runs has no final run on this structure.", "A distortion to a lower symmetry strains the crystal by up to 1.8% and shifts atoms by up to 0.05 Å, which is averaged out in the structure that is given.", "Any gap is under 0.05 eV. Its Fermi level lies about 0.3 eV above a gap of about 1.4 eV, with 2 electrons between them for every 14 atoms. r²SCAN puts the filled 5f levels of protactinium too high and the empty ones too low, which can close a gap, and then makes its magnetic order unreliable."]}, "run_times": {"relaxation_and_ground_state": ["The learned potential PET-MAD, first guess at the structure, which DFT may not use (14 atoms): 18 s on 4 vCPUs (AMD EPYC).", "r²SCAN+rVV10 single point, 2 runs (14 atoms): 32 s (100 k-points, light settings) and 39 s (25 k-points, spin-polarised) on 4 vCPUs (Intel Xeon).", "r²SCAN+rVV10 single point, 10 runs (spin-polarised): from 17 s (14 atoms, 128 k-points, light settings) to 2.9 min (28 atoms, 64 k-points, light settings) on 16 vCPUs, summing to 12 min.", "r²SCAN+rVV10 relaxation, 8 runs (spin-polarised): from 28 s (14 atoms, 108 k-points, 6 steps) to 7.1 min (28 atoms, 64 k-points, 7 steps) on 16 vCPUs (Intel Xeon), summing to 28 min.", "r²SCAN+rVV10 single point, 2 runs (spin-polarised, light settings): 36 s (14 atoms, 100 k-points) and 66 s (28 atoms, 50 k-points) on 16 vCPUs (Intel Xeon).", "r²SCAN+rVV10 single point with band energies, 2 runs (14 atoms, 6×6×6 k-mesh, spin-polarised): 94 s (bands at 16 k-points) and 2.0 min (bands at 158 k-points) on 16 vCPUs (Intel Xeon).", "r²SCAN+rVV10 single point with density of states (14 atoms, 48 k-points, 384-point k-mesh for the density of states, spin-polarised): 2.9 min on 16 vCPUs (Intel Xeon).", "r²SCAN+rVV10+SOC single point with density of states (14 atoms, 48 k-points, 384-point k-mesh for the density of states): 19 min on 16 vCPUs (Intel Xeon).", "Together these used 18 vCPU-hours."]}}